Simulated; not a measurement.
{"film": "W", "face": "W(110)", "precursor": "W(C6H6)2", "co_reactants": ["HCOOH"], "abbreviations": {"C6H6": "benzene, C6H6"}, "about": "A calculated cycle of thermal atomic layer deposition (ALD), in growth on one face of the film itself, so it says nothing of nucleation on another material. Its values are calculated, and use a measurement only where they say so. The precursor and the process may never have been tried, and volatility wasn't calculated. * marks an adsorbed species, (g) a gas and (s) a solid. Formulas show which atoms are joined, and no multiple bonds.", "caveat": "In rev-vdW-DF2's tests of this slab with Cl, CO and an adatom, a finer k-mesh than the energies' moved an energy of adsorption by up to 0.04 eV (2.1%), a wider cell (where the site was the same) by 0.010 eV (0.5%), and more held layers by 0.02 eV (0.8%), where the percentages are of those energies' mean size.", "series": ["Thermal ALD on W(110) with HCOOH, in which the metal's precursor changes", "Thermal ALD on W(110) from W(C6H6)2, in which the co-reactant changes", "Thermal ALD from W(C6H6)2 and HCOOH, in which the film or its face changes"], "conditions": "W(C6H6)2 at 10 Pa for 2 s, then HCOOH at 100 Pa for 10 s, each followed by 5 s in vacuum.", "method": {"slab": "The slab was cut from the crystal at rev-vdW-DF2's lattice (a = 3.172 Å), and is 6.7 Å thick, with its lowest 50% of atoms held.", "dft": "Plane-wave PAW DFT in our DFT code. Each adsorbed fragment and each step was calculated alone on a slab about 11 to 14 Å wide. Learned potentials proposed poses and paths, and rev-vdW-DF2 gave the structures and the adsorbates' harmonic vibrations. r²SCAN+rVV10, optB88-vdW and RPBE are single points on those. optB88-vdW is close kin to rev-vdW-DF2, so their agreement shows little. RPBE has no dispersion, and can leave a molecule unbound on those structures, which acts as a false barrier to its landing, so its kinetics means little for bulky precursors.", "network": "The steps were listed by rule: the loss of each ligand, the scissions of small fragments, chosen transfers of H and of ligands, and the ways to volatile products. A step outside that list may be faster. A metal complex or silane that any of our cycles doses is taken only in the pose in which it lands, even where a step makes it on the face. Some have a form that is lower by 0.2 to about 2 eV, so such a step can be far too slow. A larger ligand breaks down only by the one or two routes that a rough search with the learned potential PET-MAD found easiest, and takes H in one order. That choice matters: for one Ru precursor, adding other cycles' carbon fragments cut the growth 7 to 600 times, and the precursor's own deposition thousands of times.", "rates": "Harmonic transition-state theory, on the adsorbates' own modes less a saddle's lowest, with those under 50 cm⁻¹ raised to that, and ideal gases with their full entropy. There's no tunnelling, and equivalent paths count once. Diffusion and a molecule's landing in its adsorbed state are assumed to have no barrier. An atom joins or leaves a solid, with no barrier, as a bare adatom. On a flat face a lone one usually lies well above the solid, so the last ligand may leave more easily at a real step or island. A metal atom can also do so with one of the face's O, as at a kink, and in a further run with one halogen. Either can give etching, which may or may not be real. Where DFT's layers of a compound film's own elements, or of Al or Zn, gather into islands, atoms also pass straight between those and the solids, which can speed etching as well as growth, though a step's values are a lone adatom's. Other atoms first have to leave theirs.", "simulation": "Our own mean-field rate equations, with 15 sites a nm² and nothing fitted to measurements, ran from the clean face for up to 100 cycles. Residues can go on building up for thousands, so even a growth that isn't marked as still changing may later fall, or stop. By-products never return, one with a metal, Si or B but no C or H leaves no faster than its vapour pressure in that functional allows (where it isn't also a reactant, and the calculated solids and 100 Pa of O2 can make it up; RPBE's is often many powers of ten above the others', and can give false etching), and the face keeps its structure. In a cycle, residues stay on top and block the face, and a solid that their chemical potentials favour is only noted. The precursor was also run by itself, on the steps that all its cycles on this face share, and once more with its metal's carbides, nitrides, oxides and phosphides free to grow and one atomic layer of the film within reach. Any carbon of its own can also become graphite, with no barrier, in a third such run, and in no other. In those three its own O, and its N except on a nitride, are crowded as its other fragments are. No other solid has a surface of its own, so the model can miss the growth of an oxide that ends a real window. The cycles ended sooner only where they repeated exactly, or were very slow to integrate. Any others are marked as still changing if their deposit varied by over 5% plus 0.005 atoms a nm² in the last 30, unless they swing. A swing's mean can depend on the time steps. Bare foreign adatoms that are under 1e-20 a site name no solid, unless the face also holds islands of them, or bare carbon chains.", "crowding": "A fragment's binding weakens as in DFT's layers of it, or of one with the same two or more atoms other than H, and steeply beyond the densest, which a small cell can make too sharp for a large ligand. Any other, and NH3, is raised by the layer's spreading pressure times its van der Waals footprint, and if it's volatile by at most its binding. Any attraction in DFT's layers is left out, unless single atoms gather into islands. A gas with a calculated vapour pressure counts as volatile above 1e-4 Pa, a sharp switch that can itself start or stop the growth. Only this cycle's own layers lend their curves, so another cycle on this face may crowd the same fragment differently. A molecule that may lie on top of the layer takes almost no room, so one that evaporates slowly can pile up past a layer. A metal complex's saddle is raised as its reactants are, and any other by the mean of its two sides. There are no hydrogen bonds between unlike species, so NH3 and H2O are hindered too much. In 5678 of our rev-vdW-DF2 calculations of a fragment or a saddle in a layer of another, made after this rule was chosen, the mean rise was 0.52 eV, and 0.80 eV by this rule, whose mean error was 0.50 eV (77% of the rises' mean size). 40% of those layers were of O, CO, Cl or F, and 75% on pure metals. A full layer can jam, since a step's products need their whole size in it, which can give a false lack of growth. Growth can be very sensitive to those sizes: making one residue 7% smaller cut one cycle's a hundredfold, and giving fragments that differ only in H their own sizes, in place of one, moved some onsets by over 200 K, in several functionals alike. The model also assumes that H crowds only H, that bare metal atoms crowd only each other, that a co-reactant's own O, N, halogen, Si, B, Al or Zn species crowd only each other (but for O beside a halide or oxide precursor), and that all the rest crowd each other. In DFT's layers those groups do crowd each other. The assumption stands in for a real layer's defects and for reactions on top of it, so the groups' amounts can add up to more than a real face holds. One further run has a single group. Where a layer was calculated in two cells, and its lone fragment binds more strongly in the wider one than in the narrower, that gain is left out, as is any smaller repulsion."}, "checks_against_measurements": ["This model missed our pass mark against published processes (70% of each outcome right, and temperatures within 50 K, better than guessing their median and 75% in order). So did an earlier version, whose cases guided its changes. It ran at its own doses, on flat faces, and is fitted to no case, but wasn't built blind to any. Growth counted, self-limited or not, at any temperature that the paper tried, unless one foreign solid stayed favoured. The figures are rev-vdW-DF2's. Its new cases are too few for a pass. Of 6 processes that grew the metal, it grew it in 3, but all of those are just old cases with one more dose. In 6 that grew an oxide or a nitride, it grew no metal, but nothing else either. For 7 precursors, its temperatures of decomposition were a mean 219 K from the published ones (42% of the absolute temperature; +162 K with its sign), or 120 K (23%; +40 K) if their carbon can become graphite, against 85 K for guessing their median. Many of the published ones are only upper bounds, and one is disputed. On the old cases, which are no test of the changes, it grew the metal in 19 of the 24 that did (RPBE in 4, and rev-vdW-DF2 in 2 if every adsorbate crowds every other), and wrongly in 3 of the 11 that didn't. It was off by 78 K (16%; +58 K) in 18 lowest reported temperatures of growth, against 47 K for guessing, and by 267 K (50%; +255 K) in 8 of decomposition, or 126 K (24%; +37 K) with graphite, against 86 K. Temperatures outside 50 to 650 °C count as those ends, and without graphite 9 of the 15 precursors didn't decompose below 650 °C. Most of the processes that grew the metal burn the ligands of Ru, Rh or Ir, and none confirms the model's growth from a chloride, or of a silicide or an aluminide.", "The model also missed our pass mark on published processes for Co, Cu, Ni, Pt, W and four nitrides, with no silicide or aluminide among them. They were listed beforehand, but the model was then changed after runs on closely related cycles, and a few weren't calculated. In rev-vdW-DF2 it grew the metal in 13 of 15 that did (7 if every adsorbate crowds every other, and 4 in RPBE), though two of those were only a Cu precursor's own decomposition. The count stayed at 13 until more of nitrogen's steps were added, which made it 14, but that came after these results had been seen, so the gain is no test. It grew the metal in just 2 of 12 more that had been set aside as poorer tests. It grew a conducting nitride in 2 of 10 that did, and only from 450 °C. Of 28 that gave an oxide, another nitride or nothing, it wrongly grew the conductor in 11 (4 with that crowding), and nothing in 14. With O₂ or O₃ as the only co-reactant, all 12 processes of Co, Cu, Ni and W really gave oxides, but it gave the metal in 7. It was off by a mean 122 K (23% of the absolute temperature; +89 K with its sign) in 11 lowest reported temperatures of growth, most of all on the nitrides, against 79 K for guessing their median. In 11 temperatures of decomposition, many only bounds and none on Cu or Ni, it was off by 264 K (51%; +264 K), or 135 K (26%; +84 K) with graphite, against 66 K. Those figures count as 650 °C the 2 that didn't grow below that, and the 7 that didn't decompose (1 with graphite).", "Against the tabulated enthalpies of 26 whole reactions of 12 precursors (halides, carbonyls and RuO₄), for each molecule of precursor, the mean absolute error was 1.57 eV (47% of the mean size) in rev-vdW-DF2, 1.59 (47%) in r²SCAN+rVV10, 1.94 (57%) in optB88-vdW and 1.76 (52%) in RPBE. Every one was too far uphill in every method, so the methods' spread doesn't show this error. VASP repeated three of them in all but RPBE, and was a further 0.05 to 0.36 eV uphill (2% to 13% of the error). In rev-vdW-DF2, 93 differences between them of over 0.3 eV (5.1 on average) were 15% off, and 95% had the right sign. So rev-vdW-DF2 missed our pass mark (0.5 eV and 15%). For 3 that burn two precursors' ligands, the mean absolute error was 5.53 eV (8.9% of the mean size) in rev-vdW-DF2, 4.46 (7.1%) in r²SCAN+rVV10, 5.67 (9.1%) in optB88-vdW and 4.88 (7.8%) in RPBE. So rev-vdW-DF2 missed our pass mark (the same).", "Against 15 barriers of small molecules on Ru, Rh, Ir and NiAl, derived from measurements (three are those of functionals that match molecular beams, one of them RPBE), the mean absolute error was 0.41 eV (46% of the mean size) in rev-vdW-DF2, 0.50 (55%) in r²SCAN+rVV10, 0.35 (39%) in optB88-vdW and 0.16 (18%) in RPBE. On average rev-vdW-DF2 put the 7 from the gas 0.56 eV (77%) too low, the 5 splittings on the surface 0.29 eV (31%) too low and the 3 recombinations 0.28 eV (22%) too high. In rev-vdW-DF2, 29 differences between them of over 0.2 eV (0.87 on average) were 58% off, and 86% had the right sign. So rev-vdW-DF2 missed our pass mark (0.2 eV and 25%, with differences under 50% off and 85% right in sign). RPBE met it. Trends between faces are barely tested. No measured case had a halogen, a precursor or a large ligand, or was on Mo or a silicide.", "Against 9 binding energies of H, O and small molecules on Ru, Rh and Ir, derived from measurements, the mean absolute error was 0.33 eV (29% of the mean size) in rev-vdW-DF2, 0.49 (43%) in r²SCAN+rVV10, 0.33 (29%) in optB88-vdW and 0.29 (25%) in RPBE. In rev-vdW-DF2, all of them were too strong. RPBE's error is mostly that of NH₃ and two alkanes, which it binds too weakly or not at all. In rev-vdW-DF2, 7 differences between them of over 0.2 eV (0.61 on average) were 25% off, and 100% had the right sign. So rev-vdW-DF2 missed our pass mark (0.2 eV and 25%, with differences under 50% off and 85% right in sign). Trends between faces are barely tested. No measured case had a halogen, a precursor or a large ligand, or was on Mo or a compound."], "this_network": {"fragments": 61, "steps": {"with a saddle": 88, "with an estimated top": 2}, "layers": 12}, "how_steps_are_given": "Each functional's list is the reaction energy and the barrier (electronic, in eV), and log10 of the rate constant per second at 200, 300 and 400 °C. All are for the bare face, and count from reactants that lie apart, so crowding changes them. A rate is the constant times each reactant's coverage, and a landing's is for one site at its dose's pressure. The bonds and the prefactor are rev-vdW-DF2's, and the prefactor goes with the electronic barrier at 300 °C. The lists of fastest steps rank only scissions, chosen transfers and desorption, and not additions or most other reverse steps, which may be faster.", "cycle": {"simulation": "rev-vdW-DF2's at 575 °C", "outcome": "self-limited growth", "its last cycle's balance for each W atom, to two figures, without traces but with side reactions, which an endless supply of gas can make huge": "W(C6H6)2(g) + 6.3e+06 HCOOH(g) → W(s) + 0.61 C6H6(g) + 6.3e+06 CO2(g) + 20 CO(g) + 6.3e+06 H2(g) + 3.8 H2O(g)", "route": "One closed route along that cycle's net flows, for one unit of W. Others run beside it, so its net reaction needn't be the balance.", "net": {"reaction": "W(C6H6)2(g) + 12 HCOOH(g) → W(s) + 24 CO(g) + 18 H2(g)", "electronic energy, and free energy at 200, 300 and 400 °C with each gas at 1 bar, in eV": {"rev-vdW-DF2": [27.21, 2.98, -1.08, -5.16], "r²SCAN+rVV10": [29.53, 5.31, 1.25, -2.84], "optB88-vdW": [25.13, 0.9, -3.16, -7.24], "RPBE": [22.73, -1.49, -5.55, -9.64]}, "agreement": "The functionals disagree on the sign at 300 °C, where they differ by up to 6.80 eV, or 246% of its mean size.", "by_other_methods": {"about": "Enthalpy at 298 K, partly from measurement. The gases and the solid's free atoms are in each method, in Gaussians, with rev-vdW-DF2's vibrations. The atoms condense by their elements' measured enthalpies of sublimation (CRC Handbook, 2000), and a compound forms from its elements in rev-vdW-DF2. It has no spin–orbit coupling, whose lowering of a heavy atom would put deposition further downhill. No rate or simulation uses it. Against the tabulated enthalpies of 12 reductions of gaseous halides and oxides by H₂, the mean absolute error was 0.46 eV (20% of the mean size) in ωB97M-V, 0.55 (23%) in ωB97M(2) and 0.35 (15%) in CCSD(T). So ωB97M-V missed our pass mark (0.5 eV and 15%). On the 26 reactions by which the slabs' methods were checked, the mean absolute error was 0.72 eV (21% of the mean size) in ωB97M-V, 0.85 (25%) in ωB97M(2) and 0.32 (9.4%) in CCSD(T). On the 3 that burn ligands, the mean absolute error was 1.68 eV (2.7% of the mean size) in ωB97M-V, 1.68 (2.7%) in ωB97M(2) and 0.32 (2.1%) in CCSD(T) (on the 1 that gave a value). No scored case had Rh or Ir.", "enthalpy_at_25_°C_eV": {"CCSD(T)": 14.96, "ωB97M-V": 16.22, "ωB97M(2)": 16.49}}}, "doses": [{"dose": "W(C6H6)2", "sum": "W(C6H6)2(g) + 4 O* → W(s) + 4 CO(g) + 6 H2(g) + 4 C2*", "steps": [{"step": "W(C6H6)2(g) → W(C6H6)2*", "rev-vdW-DF2": [-1.89, 0.0, 3.6, 3.6, 3.6], "r²SCAN+rVV10": [-2.2, 0.0, 3.6, 3.6, 3.6], "optB88-vdW": [-1.69, 0.0, 3.6, 3.6, 3.6], "RPBE": [-0.03, 0.0, 1.2, 1.1, 1.2]}, {"step": "W(C6H6)2* → W(cyclo[CCHCHCHCHCH])(C6H6)* + H*", "rev-vdW-DF2": [-4.67, 0.62, 7.3, 8.2, 8.9], "r²SCAN+rVV10": [-5.17, 0.58, 7.7, 8.6, 9.2], "optB88-vdW": [-4.54, 0.68, 6.7, 7.7, 8.4], "RPBE": [-3.76, 0.66, 7.0, 7.9, 8.6], "bonds_at_the_saddle": "C–H 1.58 Å", "log10_prefactor": 13.7}, {"step": "W(cyclo[CCHCHCHCHCH])(C6H6)* → W(C6H6)* + cyclo[CCHCHCHCHCH]*", "rev-vdW-DF2": [0.29, 0.99, 2.4, 4.4, 5.8], "r²SCAN+rVV10": [0.24, 1.16, 0.7, 3.0, 4.6], "optB88-vdW": [0.33, 0.84, 4.1, 5.8, 7.0], "RPBE": [0.33, 0.49, 7.8, 8.9, 9.6], "bonds_at_the_saddle": "W–C 3.14 Å", "log10_prefactor": 13.2}, {"step": "W(C6H6)* → W* + C6H6*", "rev-vdW-DF2": [-0.04, 0.43, 8.0, 8.9, 9.5], "r²SCAN+rVV10": [-0.08, 0.52, 6.9, 8.0, 8.8], "optB88-vdW": [-0.1, 0.33, 9.0, 9.7, 10.2], "RPBE": [-0.19, 0.36, 8.7, 9.5, 10.0], "bonds_at_the_saddle": "W–C 3.37 Å", "log10_prefactor": 12.6}, {"step": "C6H6* → cyclo[CCHCHCHCHCH]* + H*", "rev-vdW-DF2": [-0.04, 0.84, 5.8, 7.1, 8.1], "r²SCAN+rVV10": [-0.09, 5.1, 6.5, 7.6], "optB88-vdW": [-0.04, 0.87, 5.5, 6.9, 7.9], "RPBE": [-0.03, 0.89, 5.3, 6.7, 7.7], "bonds_at_the_saddle": "C–H 1.68 Å", "log10_prefactor": 14.5}, {"step": "cyclo[CCHCHCHCHCH]* → CHCHCHCHCCH*", "times": "2", "rev-vdW-DF2": [-1.36, 0.68, 6.4, 7.5, 8.3], "r²SCAN+rVV10": [-1.63, 0.62, 7.0, 8.0, 8.8], "optB88-vdW": [-1.19, 0.76, 5.5, 6.8, 7.7], "RPBE": [-1.3, 0.73, 5.8, 7.0, 7.9], "bonds_at_the_saddle": "C–C 1.99 Å", "log10_prefactor": 13.5}, {"step": "CHCHCHCHCCH* → CHCCHCHCCH* + H*", "times": "2", "rev-vdW-DF2": [-1.1, 0.47, 8.9, 9.7, 10.2], "r²SCAN+rVV10": [-1.24, 0.48, 8.9, 9.7, 10.2], "optB88-vdW": [-1.13, 0.5, 8.7, 9.5, 10.0], "RPBE": [-1.23, 0.54, 8.2, 9.1, 9.8], "bonds_at_the_saddle": "C–H 1.46 Å", "log10_prefactor": 13.9}, {"step": "CHCCHCHCCH* → CHCCHCHC* + CH*", "times": "2", "rev-vdW-DF2": [-0.09, 1.0, 3.0, 4.8, 6.1], "r²SCAN+rVV10": [-0.24, 0.99, 3.1, 4.9, 6.2], "optB88-vdW": [-0.05, 1.05, 2.4, 4.3, 5.7], "RPBE": [-0.01, 1.13, 1.5, 3.6, 5.0], "bonds_at_the_saddle": "C–C 2.05 Å", "log10_prefactor": 13.6}, {"step": "CHCCHCHC* → CCHCHC* + CH*", "times": "2", "rev-vdW-DF2": [-0.34, 0.93, 4.2, 5.8, 7.0], "r²SCAN+rVV10": [-0.53, 0.94, 4.1, 5.8, 6.9], "optB88-vdW": [-0.33, 0.95, 4.0, 5.7, 6.9], "RPBE": [-0.42, 0.95, 4.0, 5.7, 6.9], "bonds_at_the_saddle": "C–C 2.03 Å", "log10_prefactor": 14.0}, {"step": "CCHCHC* → CCHCC* + H*", "times": "2", "rev-vdW-DF2": [-0.03, 0.98, 3.6, 5.2, 6.4], "r²SCAN+rVV10": [-0.11, 1.03, 3.1, 4.8, 6.0], "optB88-vdW": [0.05, 1.07, 2.7, 4.5, 5.7], "RPBE": [0.05, 1.08, 2.6, 4.4, 5.6], "bonds_at_the_saddle": "C–H 1.41 Å", "log10_prefactor": 13.9}, {"step": "CCHCC* → CHC* + C2*", "times": "2", "rev-vdW-DF2": [-1.31, 0.26, 10.4, 10.8, 11.1], "r²SCAN+rVV10": [-1.62, 0.16, 11.5, 11.7, 11.9], "optB88-vdW": [-1.29, 0.31, 9.8, 10.4, 10.7], "RPBE": [-1.33, 0.33, 9.7, 10.2, 10.6], "bonds_at_the_saddle": "C–C 1.80 Å", "log10_prefactor": 13.1}, {"step": "CHC* → C2* + H*", "times": "2", "rev-vdW-DF2": [-0.15, 1.0, 3.8, 5.5, 6.7], "r²SCAN+rVV10": [-0.28, 1.04, 3.5, 5.2, 6.4], "optB88-vdW": [-0.13, 1.04, 3.5, 5.2, 6.4], "RPBE": [-0.12, 1.08, 3.0, 4.9, 6.1], "bonds_at_the_saddle": "C–H 1.61 Å", "log10_prefactor": 14.3}, {"step": "CH* → C* + H*", "times": "4", "rev-vdW-DF2": [0.11, 1.28, 0.6, 2.8, 4.4], "r²SCAN+rVV10": [0.01, 1.27, 0.7, 2.9, 4.4], "optB88-vdW": [0.17, 1.33, 0.1, 2.3, 4.0], "RPBE": [0.25, 1.32, 0.2, 2.5, 4.1], "bonds_at_the_saddle": "C–H 1.58 Å", "log10_prefactor": 14.1}, {"step": "C* + O* → CO*", "times": "4", "rev-vdW-DF2": [1.85, 2.49, -13.0, -8.4, -5.2], "r²SCAN+rVV10": [2.06, 2.76, -15.9, -10.8, -7.2], "optB88-vdW": [1.81, 2.45, -12.6, -8.0, -4.9], "RPBE": [1.53, 2.36, -11.6, -7.2, -4.2], "bonds_at_the_saddle": "C–O 1.88 Å", "log10_prefactor": 13.5}, {"step": "CO* → CO(g)", "times": "4", "rev-vdW-DF2": [2.05, 2.05, -5.1, -1.4, 1.2], "r²SCAN+rVV10": [2.33, 2.33, -8.1, -3.9, -1.0], "optB88-vdW": [1.95, 1.95, -4.0, -0.5, 1.9], "RPBE": [1.52, 1.52, 0.5, 3.2, 5.1], "log10_prefactor": 16.6}, {"step": "2 H* → H2*", "times": "6", "rev-vdW-DF2": [1.03, 1.07, 2.5, 4.6, 6.0], "r²SCAN+rVV10": [1.21, 1.23, 0.6, 3.0, 4.8], "optB88-vdW": [1.0, 1.05, 2.8, 4.7, 6.1], "RPBE": [1.01, 1.06, 2.7, 4.7, 6.1], "bonds_at_the_saddle": "H–H 1.05 Å", "log10_prefactor": 14.0}, {"step": "H2* → H2(g)", "times": "6", "rev-vdW-DF2": [0.43, 0.43, 10.3, 11.0, 11.5], "r²SCAN+rVV10": [0.58, 0.58, 8.8, 9.7, 10.4], "optB88-vdW": [0.37, 0.37, 11.0, 11.5, 11.9], "RPBE": [0.25, 0.25, 12.2, 12.6, 12.8], "log10_prefactor": 14.8}, {"step": "W* → W(s)", "reaction_energy_eV": {"rev-vdW-DF2": -1.3, "r²SCAN+rVV10": -1.36, "optB88-vdW": -1.22, "RPBE": -1.2}}]}, {"dose": "HCOOH", "sum": "12 HCOOH(g) + 4 C2* → 20 CO(g) + 12 H2(g) + 4 O*", "steps": [{"step": "HCOOH(g) → HCOOH*", "times": "12", "rev-vdW-DF2": [-1.81, 0.0, 5.1, 5.0, 5.0], "r²SCAN+rVV10": [-2.12, 0.0, 5.1, 5.0, 5.0], "optB88-vdW": [-1.81, 0.0, 5.1, 5.0, 5.0], "RPBE": [-0.78, 0.0, 5.1, 5.0, 5.0]}, {"step": "HCOOH* → COOH* + H*", "times": "12", "rev-vdW-DF2": [-0.42, 0.5, 9.6, 10.3, 10.9], "r²SCAN+rVV10": [-0.53, 0.47, 10.0, 10.7, 11.1], "optB88-vdW": [-0.33, 0.59, 8.6, 9.5, 10.2], "RPBE": [-0.58, 0.37, 11.0, 11.5, 11.9], "bonds_at_the_saddle": "C–H 1.41 Å", "log10_prefactor": 14.7}, {"step": "COOH* → CO* + OH*", "times": "12", "rev-vdW-DF2": [-1.08, 0.38, 9.3, 9.9, 10.4], "r²SCAN+rVV10": [-1.25, 0.43, 8.7, 9.5, 10.0], "optB88-vdW": [-1.1, 0.33, 9.8, 10.4, 10.8], "RPBE": [-0.98, 0.4, 9.1, 9.8, 10.3], "bonds_at_the_saddle": "C–O 1.83 Å", "log10_prefactor": 13.3}, {"step": "OH* → H* + O*", "times": "12", "rev-vdW-DF2": [-1.28, 0.54, 9.1, 9.9, 10.4], "r²SCAN+rVV10": [-1.41, 0.55, 8.9, 9.7, 10.2], "optB88-vdW": [-1.27, 0.59, 8.6, 9.4, 10.0], "RPBE": [-1.29, 0.49, 9.5, 10.2, 10.7], "bonds_at_the_saddle": "O–H 1.16 Å", "log10_prefactor": 14.6}, {"step": "C2* + H* → CHC*", "times": "4", "rev-vdW-DF2": [0.15, 1.16, 1.2, 3.4, 4.9], "r²SCAN+rVV10": [0.28, 1.31, -0.4, 2.0, 3.7], "optB88-vdW": [0.13, 1.17, 1.1, 3.3, 4.8], "RPBE": [0.12, 1.2, 0.8, 3.0, 4.6], "bonds_at_the_saddle": "C–H 1.61 Å", "log10_prefactor": 13.6}, {"step": "CHC* → CH* + C*", "times": "4", "rev-vdW-DF2": [-0.09, 1.34, -0.5, 1.9, 3.6], "r²SCAN+rVV10": [-0.22, 1.36, -0.7, 1.8, 3.5], "optB88-vdW": [-0.07, 1.34, -0.5, 1.9, 3.6], "RPBE": [-0.01, 1.33, -0.5, 2.0, 3.7], "bonds_at_the_saddle": "C–C 2.01 Å", "log10_prefactor": 13.7}, {"step": "CH* + O* → HCO*", "times": "4", "rev-vdW-DF2": [1.98, 2.15, -9.9, -5.9, -3.1], "r²SCAN+rVV10": [2.2, 2.39, -12.5, -8.0, -4.9], "optB88-vdW": [1.98, 2.13, -9.6, -5.7, -2.9], "RPBE": [1.97, 2.15, -9.9, -5.9, -3.0], "bonds_at_the_saddle": "C–O 1.81 Å", "log10_prefactor": 13.1}, {"step": "HCO* → CO* + H*", "times": "4", "rev-vdW-DF2": [-0.02, 0.92, 5.1, 6.6, 7.7], "r²SCAN+rVV10": [-0.12, 0.94, 4.9, 6.5, 7.6], "optB88-vdW": [0.01, 0.96, 4.6, 6.2, 7.4], "RPBE": [-0.18, 0.79, 6.4, 7.7, 8.7], "bonds_at_the_saddle": "C–H 1.45 Å", "log10_prefactor": 14.7}, {"step": "C* + O* → CO*", "times": "4", "values": "as above"}, {"step": "CO* → CO(g)", "times": "20", "values": "as above"}, {"step": "2 H* → H2*", "times": "12", "values": "as above"}, {"step": "H2* → H2(g)", "times": "12", "values": "as above"}]}]}, "competing_reactions": {"fastest_steps_of_each_reactant_and_ligand": {"W(C6H6)2*": [{"step": "W(C6H6)2* → W(cyclo[CCHCHCHCHCH])(C6H6)* + H*", "values": "as above"}, {"step": "W(C6H6)2* → W(C6H6)* + C6H6*", "note": "Its top isn't a converged saddle, but is held where a learned potential's was.", "rev-vdW-DF2": [-4.34, 2.4, 4.0, 5.1], "r²SCAN+rVV10": [-4.84, 0.85, 3.0, 4.5, 5.5], "optB88-vdW": [-4.17, 0.89, 2.6, 4.1, 5.2], "RPBE": [-3.4, 0.77, 3.9, 5.2, 6.2], "log10_prefactor": 12.0}, {"step": "W(C6H6)2* → W(C6H6)2(g)", "rev-vdW-DF2": [1.89, 1.89, -4.3, -0.8, 1.7], "r²SCAN+rVV10": [2.2, 2.2, -7.7, -3.6, -0.7], "optB88-vdW": [1.69, 1.69, -2.2, 1.0, 3.2], "RPBE": [0.03, 0.03, 13.0, 13.1, 13.1], "log10_prefactor": 15.8}], "HCOOH*": [{"step": "HCOOH* → HCO* + OH*", "rev-vdW-DF2": [-1.48, 0.24, 11.2, 11.5, 11.8], "r²SCAN+rVV10": [-1.66, 0.27, 10.8, 11.3, 11.6], "optB88-vdW": [-1.44, 0.21, 11.4, 11.8, 12.0], "RPBE": [-1.38, 0.2, 11.5, 11.9, 12.1], "bonds_at_the_saddle": "C–O 1.87 Å", "log10_prefactor": 13.6}, {"step": "HCOOH* → CHOH* + O*", "rev-vdW-DF2": [-1.23, 0.35, 9.8, 10.4, 10.8], "r²SCAN+rVV10": [-1.36, 0.35, 9.8, 10.4, 10.8], "optB88-vdW": [-1.18, 0.34, 9.8, 10.4, 10.9], "RPBE": [-1.22, 0.35, 9.7, 10.3, 10.8], "bonds_at_the_saddle": "O–C 1.92 Å", "log10_prefactor": 13.4}, {"step": "HCOOH* → COOH* + H*", "values": "as above"}, {"step": "HCOOH* → HCOOH(g)", "rev-vdW-DF2": [1.81, 1.81, -0.8, 2.4, 4.7], "r²SCAN+rVV10": [2.12, 2.12, -4.1, -0.3, 2.4], "optB88-vdW": [1.81, 1.81, -0.9, 2.4, 4.6], "RPBE": [0.78, 0.78, 10.1, 11.4, 12.3], "log10_prefactor": 18.3}], "C6H6*": [{"step": "C6H6* → cyclo[CCHCHCHCHCH]* + H*", "values": "as above"}, {"step": "C6H6* → CHCHCHCHCHCH*", "rev-vdW-DF2": [-0.45, 0.97, 3.1, 4.8, 6.0], "r²SCAN+rVV10": [-0.64, 0.99, 2.8, 4.6, 5.8], "optB88-vdW": [-0.32, 1.0, 2.7, 4.5, 5.7], "RPBE": [-0.34, 1.0, 2.7, 4.4, 5.7], "bonds_at_the_saddle": "C–C 1.96 Å", "log10_prefactor": 13.3}, {"step": "C6H6* → C6H6(g)", "rev-vdW-DF2": [2.53, 2.53, -10.4, -5.7, -2.4], "r²SCAN+rVV10": [2.95, 2.95, -14.9, -9.3, -5.5], "optB88-vdW": [2.29, 2.29, -7.8, -3.5, -0.6], "RPBE": [0.97, 0.97, 6.2, 8.0, 9.3], "log10_prefactor": 16.6}]}, "the_precursor_alone": {"about": "One dose and purge of the precursor on the clean face at 400 °C, in rev-vdW-DF2's simulation.", "gases_given_off_less_taken_up_per_nm2": {"H2(g)": 7.0, "W(C6H6)2(g)": -1.5, "C6H6(g)": 0.73}, "left_on_each_nm2": {"C2*": 7.0}, "one_of_its_routes": "W(C6H6)2(g) → W(s) + C6H6(g) + 3 H2(g) + 3 C2*", "steps": [{"step": "W(C6H6)2(g) → W(C6H6)2*", "values": "as above"}, {"step": "W(C6H6)2* → W(cyclo[CCHCHCHCHCH])(C6H6)* + H*", "values": "as above"}, {"step": "W(cyclo[CCHCHCHCHCH])(C6H6)* → W(C6H6)* + cyclo[CCHCHCHCHCH]*", "values": "as above"}, {"step": "W(C6H6)* → W* + C6H6*", "values": "as above"}, {"step": "C6H6* → C6H6(g)", "values": "as above"}, {"step": "cyclo[CCHCHCHCHCH]* → CHCHCHCHCCH*", "values": "as above"}, {"step": "CHCHCHCHCCH* → CHCCHCHCCH* + H*", "values": "as above"}, {"step": "CHCCHCHCCH* → CHCCHCHC* + CH*", "values": "as above"}, {"step": "CHCCHCHC* → CCHCHC* + CH*", "values": "as above"}, {"step": "CCHCHC* → CCHCC* + H*", "values": "as above"}, {"step": "CCHCC* → CHC* + C2*", "values": "as above"}, {"step": "CHC* → C2* + H*", "values": "as above"}, {"step": "CH* → C* + H*", "times": "2", "values": "as above"}, {"step": "2 C* → C2*", "rev-vdW-DF2": [-0.17, 1.71, -4.8, -1.7, 0.5], "r²SCAN+rVV10": [-0.07, 1.87, -6.5, -3.1, -0.7], "optB88-vdW": [-0.24, 1.65, -4.1, -1.1, 1.0], "RPBE": [-0.37, 1.5, -2.5, 0.2, 2.2], "bonds_at_the_saddle": "C–C 2.04 Å", "log10_prefactor": 13.4}, {"step": "2 H* → H2*", "times": "3", "values": "as above"}, {"step": "H2* → H2(g)", "times": "3", "values": "as above"}, {"step": "W* → W(s)", "values": "as above"}]}, "by_thermodynamics": {"about": "Each reactant's most favourable overall reaction by itself or with the film, whatever its rate, among the calculated solids and this network's gases, by rev-vdW-DF2's free energy at 300 °C.", "W(C6H6)2": {"reaction": "11 W(s) + W(C6H6)2(g) → 12 WC(s) + 6 H2(g)", "electronic energy, and free energy at 200, 300 and 400 °C with each gas at 1 bar, in eV": {"rev-vdW-DF2": [-8.59, -12.39, -12.88, -13.36], "r²SCAN+rVV10": [-8.09, -11.89, -12.38, -12.86], "optB88-vdW": [-8.11, -11.91, -12.4, -12.88], "RPBE": [-4.4, -8.21, -8.69, -9.18]}, "agreement": "The functionals agree on the sign at 300 °C, where they differ by up to 4.19 eV, or 36% of its mean size."}, "HCOOH": {"reaction": "1.723 W(s) + HCOOH(g) → 0.04255 W17O47(s) + WC(s) + H2(g)", "electronic energy, and free energy at 200, 300 and 400 °C with each gas at 1 bar, in eV": {"rev-vdW-DF2": [-2.75, -2.6, -2.52, -2.45], "r²SCAN+rVV10": [-2.85, -2.7, -2.62, -2.55], "optB88-vdW": [-3.01, -2.86, -2.78, -2.71], "RPBE": [-1.79, -1.64, -1.56, -1.49]}, "agreement": "The functionals agree on the sign at 300 °C, where they differ by up to 1.22 eV, or 51% of its mean size."}}, "decomposition_in_the_gas": {"method": "Single points in Gaussian bases in our DFT code, on PBE0-D3(BJ) structures, for the single steps that a search with the learned potential OrbMol-v2 found likeliest. Saddles have transition-state theory's rates, and bonds that break without one a ceiling, from rejoining at every collision. The rates are for 10 Pa of the vapour in 100 Pa of N2, and are forward ones alone, so less is lost where the products rejoin. Surfaces, chains and routes of several steps aren't counted, and can be far faster. Against 5 measured rates of silanes' and aluminium alkyls' eliminations at high pressure, the rates were off by a mean factor of 18.1 in ωB97M-V, 19.8 in PBE0-D3(BJ) and 86.0 in r²SCAN-D4. As free-energy barriers, in ωB97M-V, 8 differences between them of over 0.2 eV (0.68 on average) were 29% off, and 100% had the right sign. So ωB97M-V missed our pass mark (tenfold, with differences under 50% off and 85% right in sign). No transition metal's rate was checked, nor the slowing at low pressure. These rates aren't in the simulation.", "W(C6H6)2": {"fastest_at_400_°C": "W(C6H6)2 → W(C6H6) + C6H6", "log10 of a ceiling on the calculated channels' forward rate per second at 200, 300 and 400 °C": {"ωB97M-V": [-22.9, -15.5, -10.2], "PBE0-D3(BJ)": [-22.8, -15.4, -10.2], "r²SCAN-D4": [-22.5, -15.1, -10.0], "ωB97M(2)": [-27.0, -18.9, -13.1]}}, "HCOOH": {"fastest_at_400_°C": "HCOOH → H2O + CO", "log10 of the calculated channels' forward rate per second at 200, 300 and 400 °C": {"ωB97M-V": [-18.4, -13.1, -9.4], "PBE0-D3(BJ)": [-18.0, -12.8, -9.1], "r²SCAN-D4": [-16.7, -11.7, -8.2], "ωB97M(2)": [-18.3, -13.0, -9.3], "CCSD(T)": [-18.4, -13.1, -9.3]}}}}, "simulated_growth": {"about": "Simulated every 25 °C. Growth is the metal's atoms a nm² in the last cycle, and counts from 0.15. It's unlimited, as in chemical vapour deposition, if it's over 30 or if a dose of the precursor by itself still deposits over a quarter as much after 200 to 1,900 s of it, on the shared steps, which lack any traps or routes that this cycle's add. That deposit may then still be changing, by tenfold or more. What one reactant deposits otherwise is named at about that share, and etching is a net loss of the metal. Such rates assume an endless supply of gas. Self-limited growth needn't be saturated, since the cycle may clear the residues that stop a reactant by itself. A window is where growth is self-limited, the metal's share of the deposit is within 9 at.% of the film's, the precursor doesn't go on depositing with its residues, and no foreign solid is named. One is named only if it's favoured at the end of every dose (in unlimited growth, of the precursor's), among the elements and the incomplete set of compounds, nearly all binary, that were calculated. The face also has to hold over one atom a nm² of each of its foreign elements, even if only in whole ligands, so a solid may be favoured within a window too. Of several, the one that gains most for each of its atoms is named, though another may be more stable. All four functionals put every checked deposition from a halide, a carbonyl or RuO4 too far uphill, by about half of its enthalpy's mean size, so a lack of growth, or etching, may be false even where they agree.", "doubt": "The precursor's carbon has no sink in the model's main runs, so any that stays shuts the face, and limits the growth by assumption. A lack of deposition by the precursor alone, or a window's upper end, is therefore no sign that it's stable. In the other limit, if its carbon can also become graphite with no barrier, which may be too easy, the precursor alone first goes on depositing at 200 °C in rev-vdW-DF2. Only bare C atoms and chains become graphite, so any other fragments can jam the face, and delay that by over 100 K. Near or below the simulated amounts of O*, DFT's layers rebuild the face or react, so their saturation is unsure, and a real face may go on reacting.", "rev-vdW-DF2": {"outcomes": {"50 °C": "no growth of W, with solid W17O47 favoured", "75 to 100 °C": "no growth of W, with solid WC favoured", "125 to 200 °C": "no growth of W, with solid W17O47 favoured", "225 to 550 °C": "no growth of W, with solid C favoured", "575 to 650 °C": "self-limited growth"}, "°C": [100, 150, 200, 250, 300, 350, 400], "W in a cycle": [0, 0, 0.027, 0, 0, 0, 0], "W from the precursor alone, with no sink for its carbon": [0, 0, 0, 0, 0, 0, 0], "W from the precursor alone, if its residues can form solids, and its carbon graphite, with no barrier": [0, 0, 3.9, 260, 720, 500, 290], "C left in broken ligands by its first dose": [8.3, 8.3, 8.3, 15, 14, 14, 14], "at_400_°C_where_the_cycles_give_no_growth": {"left_on_each_nm2": {"C2*": 6.8, "O*": 0.55, "CCHCC*": 0.14}}}, "r²SCAN+rVV10": {"outcomes": {"50 to 150 °C": "no growth of W, with solid W17O47 favoured", "175 to 200 °C": "no growth of W, with solid WC favoured", "225 to 250 °C": "no growth of W, with solid C favoured", "275 °C": "self-limited growth, with solid WC favoured", "300 to 575 °C": "no growth of W, with solid C favoured", "600 to 650 °C": "self-limited growth"}, "°C": [100, 150, 200, 250, 300, 350, 400], "W in a cycle": [0, 0, 0, 0, 0, 0, 0], "W from the precursor alone, with no sink for its carbon": [0, 0, 0, 0.021, 0, 0, 0], "W from the precursor alone, if its residues can form solids, and its carbon graphite, with no barrier": [0, 0, 0.024, 1.6, 90, 140, 100], "C left in broken ligands by its first dose": [8.3, 8.3, 8.3, 12, 13, 14, 14], "at_250_°C_where_the_cycles_give_no_growth": {"left_on_each_nm2": {"O*": 8.2, "C2*": 6.0, "CCHCC*": 0.37, "CHCCHCHCCH*": 0.32}}}, "optB88-vdW": {"outcomes": {"50 to 75 °C": "no growth of W, with solid W17O47 favoured", "100 to 125 °C": "no growth of W, with solid WC favoured", "150 to 550 °C": "no growth of W, with solid C favoured", "575 to 650 °C": "self-limited growth"}, "°C": [100, 150, 200, 250, 300, 350, 400], "W in a cycle": [0, 0, 0, 0, 0, 0, 0], "W from the precursor alone, with no sink for its carbon": [0, 0, 0, 0, 0, 0, 0], "W from the precursor alone, if its residues can form solids, and its carbon graphite, with no barrier": [0, 1.4, 15, 140, 180, 120, 79], "still_changing_in_the_last_cycle": "550 °C", "C left in broken ligands by its first dose": [8.3, 14, 14, 14, 13, 13, 13], "at_400_°C_where_the_cycles_give_no_growth": {"left_on_each_nm2": {"C2*": 6.6, "O*": 2.4, "CCHCC*": 0.29}}}, "RPBE": {"outcomes": {"50 to 375 °C": "no growth of W, with solid W17O47 favoured", "400 to 625 °C": "no growth of W", "650 °C": "self-limited growth"}, "°C": [100, 150, 200, 250, 300, 350, 400], "W in a cycle": [0, 0, 0, 0, 0, 0.0065, 0.013], "W from the precursor alone, with no sink for its carbon": [0, 0, 0, 0, 0, 0, 0.0057], "W from the precursor alone, if its residues can form solids, and its carbon graphite, with no barrier": [0, 0, 0, 0, 0, 0, 0.0057], "C left in broken ligands by its first dose": [0, 0, 0, 0.0078, 0.019, 0.04, 0.078], "at_400_°C_where_the_cycles_give_no_growth": {"left_on_each_nm2": {"O*": 14}, "most_limiting_step": "W(C6H6)2* → W(cyclo[CCHCHCHCHCH])(C6H6)* + H*, in the dose and purge of W(C6H6)2. Its barrier on the bare face is 0.66 eV. Made ten times faster both ways, it raises the growth a few cycles later from 0.013 to 0.12, the most of 38 tried that pile up no residue. Over the last 20 of 200 more cycles the mean growth is 0.12 with that haste, and 0.013 without."}}, "rev-vdW-DF2, if every adsorbate crowds every other": {"50 to 425 °C": "no growth of W, with solid C favoured", "450 to 650 °C": "no growth of W, with solid W17O47 favoured"}}, "one_simulated_cycle": {"about": "Cycle 70 of rev-vdW-DF2's simulation at 575 °C, on each nm². Only the largest amounts are given.", "doses": [{"dose": "W(C6H6)2", "gases_given_off_less_taken_up": {"H2(g)": 8.8, "CO(g)": 4.6, "W(C6H6)2(g)": -2.1, "C6H6(g)": 1.3, "CO2(g)": 0.032}, "left_after_its_purge": {"O*": 9.4, "C2*": 6.3, "C*": 0.34}}, {"dose": "HCOOH", "gases_given_off_less_taken_up": {"HCOOH(g)": -13000000, "H2(g)": 13000000, "CO2(g)": 13000000, "CO(g)": 39, "H2O(g)": 8.0}, "left_after_its_purge": {"O*": 14}}]}, "simulated_window_up_to_400_°C": {"rev-vdW-DF2": "none", "r²SCAN+rVV10": "none", "optB88-vdW": "none", "RPBE": "none", "agreement": "No functional has one.", "rev-vdW-DF2, if every adsorbate crowds every other": "none", "solids_within_a_cycle": "At 575 °C rev-vdW-DF2 favours solid WC after W(C6H6)2, by 0.39 eV an atom; and W17O47 after HCOOH, by 0.76 eV an atom. The model keeps such atoms on top, for another dose to remove, so a real film may be less pure, or that solid.", "self-limited growth, without the window's other conditions": {"rev-vdW-DF2": "none", "r²SCAN+rVV10": "275 °C", "optB88-vdW": "none", "RPBE": "none"}}}